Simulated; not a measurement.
{"formula": "Tl2TcBr2F4", "space_group": "C2/m", "property": "Bader charges", "method": {"name": "r²SCAN+rVV10, with Bader's analysis of the density", "program": "our DFT code", "known_error": "In our tests on over 100 crystals, our DFT code's and VASP's mean charges of an element differed by 0.01 e in the median, and by about 0.3 e at most, in perchlorates, where our DFT code's match a calculation with all the electrons."}, "notes": ["A Bader charge is not an oxidation state: in a salt it's usually smaller, and in an alloy it also counts how the atoms share the space.", "Our own script averages the atoms' charges, and gives any maximum of the density on a bond between two like atoms of a non-metal or metalloid to those atoms.", "The values leave out spin–orbit coupling.", "The remaining notes are on the crystal's structure and ground state.", "Without a U, the gap in r²SCAN+rVV10 of a compound with moments on an open d shell can be several times too narrow.", "r²SCAN+rVV10 can choose the wrong magnetic order, or give one to a crystal that really has none."], "structure": {"cell": {"a": 11.859, "b": 6.354, "c": 5.029, "beta": 92.55}, "sites": [["Tl", "4i", 0.373, 0, 0.3052], ["Tc", "2a", 0, 0, 0], ["Br", "4i", 0.1892, 0, 0.7882], ["F", "8j", 0.0551, 0.2252, 0.2326]], "relaxed_in": "r²SCAN+rVV10", "starting_structure": "a calculated one from the Alexandria database"}, "values": {"mean_charges_e": {"Tl": 0.82, "Tc": 2.1, "Br": -0.48, "F": -0.7}, "mean_basin_volumes_Å3": {"Tl": 27.9, "Tc": 11.6, "Br": 31.7, "F": 14.7}}, "ground_state": {"method": "r²SCAN+rVV10", "program": "our DFT code", "energy_above_hull_meV_per_atom": 46, "magnetic_order": "antiferromagnetic"}, "run_times": {"this_property": ["Our DFT code, r²SCAN+rVV10 single point with Bader charges (18 atoms, 128 k-points, spin-polarised): 30 s on 16 vCPUs (Intel Xeon)."]}}